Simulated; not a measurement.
{"formula": "Ba4Zn3", "space_group": "R-3m", "property": "plasma frequency and Fermi velocity", "method": {"name": "r²SCAN", "program": "The DFT code and BoltzTraP2 26.3.1", "known_error": "In our tests on 28 metals, its plasma frequencies missed the measured ones by 13% in the median and were mostly too high, most of all in the magnets Fe and FeSn, at 1.7 and 2.6 times the measured."}, "notes": ["BoltzTraP2 interpolated the bands from 213 irreducible k-points. The sums over the Fermi surface are at 300 K, without spin–orbit coupling. The plasma frequency is Drude's, unscreened. All electrons are taken to have one mean free path λ, which isn't calculated. Correlations that make electrons heavier are left out.", "These are the figures of the magnetic order that is given, and can change much with that order."], "caution": "The crystal's structure or ground state is in some doubt; see the notes after the results.", "structure": {"cell": {"a": 5.782, "c": 28.247}, "sites": [["Ba", "6c", 0, 0, 0.1228], ["Ba", "6c", 0, 0, 0.3729], ["Zn", "3a", 0, 0, 0], ["Zn", "6c", 0, 0, 0.2506]], "relaxed_in": "r²SCAN", "starting_structure": "a calculated one from the Alexandria database"}, "values": {"plasma_frequency_eV": 2.91, "rms_fermi_velocity_1e5_m_per_s": 3.62, "resistivity_times_mean_free_path_1e-16_ohm_m2": 22.0, "lowest_plasma_frequency_eV": 2.8, "highest_plasma_frequency_eV": 2.97, "resistivity_times_mean_free_path_along_best_axis_1e-16_ohm_m2": 21.3, "resistivity_times_mean_free_path_along_worst_axis_1e-16_ohm_m2": 23.6, "spin_polarisation_of_current_percent": -8}, "ground_state": {"method": "r²SCAN", "program": "dft", "energy_above_hull_meV_per_atom": 57, "magnetic_order": "ferromagnetic", "kind_of_order_is_decided_in_this_method": false}, "notes_on_the_results": {"notes": ["The plasma frequency is 2.97 eV in the ab plane and 2.80 along c, with a root mean square of 2.91.", "The resistivity times λ is 21.3 × 10⁻¹⁶ Ω m² in the ab plane and 23.6 along c, with a harmonic mean of 22.0.", "The mean plasma frequency is 1.98 eV for the majority spin and 2.14 eV for the minority spin, which add in squares. In these sums the two spins have 0.48 and 0.48 states per eV and atom, with root-mean-square velocities of 3.48 and 3.77 × 10⁵ m/s. With one relaxation time, the current's spin polarisation is 8%, in favour of the minority spin.", "The remaining notes are on the crystal's structure and ground state.", "The magnetic order is undecided, since the lowest states are too close to rank with confidence. DFT often gives a metal weak moments that the real one lacks, so this one's may not be real."]}, "run_times": {"this_property": ["r²SCAN single point with band energies, 5 runs (7 atoms, 392 k-points, spin-polarised): from 23 s (bands at 35 k-points) to 37 s (bands at 320 k-points) on 16 vCPUs (AMD EPYC), summing to 2.6 min.", "BoltzTraP2, band interpolation and Boltzmann transport, 3 runs (7 atoms): from 4 s (11 bands, 35 irreducible k-points) to 5 s (12 bands, 213 irreducible k-points) on 4 vCPUs (Intel Xeon), summing to 13 s.", "Together these used 42 vCPU-minutes."]}}